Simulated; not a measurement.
{"formula": "Nb4CTe5", "space_group": "C2/m", "property": "optical response and colour of a metal", "method": {"name": "r²SCAN", "program": "dft", "known_error": "In our tests on 21 metals, its reflectance near 633 nm missed the measured one by 4 percentage points in the median, but by 19 to 28 in copper, TiN and AuAl₂, and in an earlier test by 38 in VN."}, "notes": ["The spectrum is that of independent particles, without local fields or spin–orbit coupling. The free electrons' damping isn't calculated, but taken as 0.1 eV. The transitions between bands are smeared by 0.1 eV, and their lifetimes, which would smooth peaks and dips, are left out.", "A reflectance is a flat surface's at normal incidence, and the colour is that of its mirror reflection in daylight. They and ε are means over polarisations. The film is free-standing and has that mean ε, and the sunlight is AM1.5G. The sphere is far smaller than the wavelength, and a value for a range is a mean over photon energy. The dip is the lowest clear local minimum from 390 to 750 nm, and its place is only rough.", "The lowest plasmon is taken as the first energy at which ε₁ rises through zero with an ε₂ under 2, or under 5 if that zero is sharp. The strongest peak of energy loss can lie far higher. Over 8 eV ε₁ often grazes zero, so the plasmon can be many eV wide, and another zero could have counted. Its energy hasn't been tested against measurement."], "values": {"unscreened_plasma_energy_of_free_electrons_eV": 2.27, "least_unscreened_plasma_energy_over_polarisations_eV": 1.76, "polarisation_of_plasmon_and_onset": "in the direction in which the crystal conducts best", "lowest_plasmon_eV": 19.09, "interband_onset_eV": null, "reflectance_percent": {"450 nm": 43, "550 nm": 43, "633 nm": 43, "650 nm": 43}, "permittivity_at_633_nm": {"ε1": 7.8, "ε2": 14}, "dip_in_reflectance": {"wavelength_nm": 480, "reflectance_percent": 41}, "interband_ε2": {"0.5 eV": 29, "0.75 eV": 25, "1 eV": 22, "1.25 eV": 18, "1.5 eV": 16, "2 eV": 13, "3 eV": 14, "5 eV": 9.5}, "colour_CIELAB": {"L*": 71, "a*": 0, "b*": 1, "C*": 1}, "sunlight_absorbed_by_an_opaque_piece_percent": 54, "daylight_through_a_10_nm_film_percent": 30, "width_of_hyperbolic_range_eV": 0.0, "absorption_of_a_small_sphere_in_water_um2_per_um3": {"400 to 700 nm": 12, "700 to 1350 nm": 5.7}, "mean_interband_ε2_from_800_to_2500_nm": 21}, "structure": {"cell": {"a": 17.036, "b": 3.593, "c": 7.749, "beta": 103.08}, "sites": [["Nb", "4i", 0.1273, 0, 0.0658], ["Nb", "4i", 0.4971, 0, 0.1833], ["C", "2a", 0, 0, 0], ["Te", "2c", 0, 0, 0.5], ["Te", "4i", 0.3296, 0, 0.1728], ["Te", "4i", 0.3405, 0, 0.654]], "relaxed_in": "r²SCAN", "starting_structure": "a calculated one from the Alexandria database"}, "ground_state": {"method": "r²SCAN", "program": "dft", "energy_above_hull_meV_per_atom": 37, "magnetic_order": "none"}, "notes_on_the_results": {"notes": ["The free electrons' plasma energy is 2.27 eV (2.8 along b, 2.1 at 35° from c and 1.8 at 22° from a). The plasmon is given for light polarised in the direction in which the crystal conducts best. That polarisation's ε₁ first rises through zero at 0.85 eV, but with an ε₂ of 24 that is too damped to count as a plasmon. The lowest zero that is sharp, or has little loss, is the plasmon at 19.09 eV.", "For light polarised in the direction in which the crystal conducts best, the ε₂ of the transitions between bands is already over 1 at 0.3 eV, the lowest energy that is looked at, so no onset is given. A clear window, in which it stays under 1 just above the plasmon, is looked for only where the plasmon lies under 5 eV.", "At 633 nm, depending on the polarisation, the reflectance runs from 42 to 45%, a contrast of 3 points.", "The absorption of a small sphere of it in water has no strong, clear peak between 0.5 and 5 eV, but rises to 52 μm² per μm³ by 5 eV. The sphere's plasmon needs ε₁ near −3.5 and a small ε₂.", "From 5.08 eV to 7.04 eV, ε₁ is negative for one polarisation and positive for another, and that is the widest of several such stretches. But to count as hyperbolic it has to be larger in size than ε₂ in both, and no such range is 0.05 eV wide. Within that stretch it comes nearest at 5.68 eV, where ε is −1.6 + 8.5i along b and 1.4 + 7.6i nearly perpendicular to the ab plane."]}, "run_times": {"this_property": ["r²SCAN single point with independent-particle optics (10 atoms, 288 k-points, 144-point k-mesh for the optics, 155 bands, k·p interpolation between the k-points): 52 s on 16 vCPUs (AMD EPYC)."]}}